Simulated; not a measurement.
{"formula": "Rb3Mn2H9", "space_group": "R-3c", "property": "electric field gradients and quadrupole couplings", "method": {"name": "r²SCAN", "program": "dft", "known_error": "In our tests on 74 crystals, none a known magnet or with a U, 83 quadrupole couplings lay typically 10% from the measured ones, but small ones can be far off, and in four salts with nearly degenerate d orbitals Fe's Mössbauer splittings were mostly 1.6 to 3 times too large."}, "notes": ["The gradients are for atoms at rest. Vzz is the tensor's principal value of largest size. A coupling is the size of eQVzz/h, for the isotope's tabulated quadrupole moment Q (Stone, IAEA, INDC(NDS)-0833, 2021). A site's number counts its element's sites in the structure's order.", "The gradients are those of the magnetic state, whose order, uneven filling of the orbitals or slight distortion can give a site a gradient or an asymmetry that the structure's symmetry forbids. Where it makes a site's atoms differ, the largest is given. An NQR line leaves out the hyperfine field of that order, which would split it.", "Our tests had no ²H.", "The remaining notes are on the crystal's structure and ground state.", "r²SCAN can choose the wrong magnetic order, or give one to a crystal that really has none."], "caution": "The crystal's structure or ground state is in some doubt; see the notes after the results.", "structure": {"cell": {"a": 10.37, "c": 14.552}, "sites": [["Rb", "18e", 0.346, 0, 0.25], ["Mn", "12c", 0, 0, 0.1579], ["H", "18e", 0.8865, 0, 0.25], ["H", "36f", 0.0046, 0.1519, 0.3922]], "relaxed_in": "r²SCAN", "starting_structure": "a calculated one from the Alexandria database"}, "values": {"sites": {"Rb": {"Vzz_1e21_V_per_m2": 3.08, "asymmetry": 0.03, "isotope": "87Rb", "quadrupole_coupling_size_MHz": 9.95, "highest_NQR_line_MHz": 4.98}, "Mn": {"Vzz_1e21_V_per_m2": 0.22, "asymmetry": 0.02, "Vzz_axis": "along c", "isotope": "55Mn", "quadrupole_coupling_size_MHz": 1.78, "highest_NQR_line_MHz": 0.535}, "H1": {"Vzz_1e21_V_per_m2": -0.48, "asymmetry": 0.24, "isotope": "2H", "quadrupole_coupling_size_MHz": 0.033, "highest_NQR_line_MHz": 0.027}, "H2": {"Vzz_1e21_V_per_m2": 0.65, "asymmetry": 0.1, "isotope": "2H", "quadrupole_coupling_size_MHz": 0.045, "highest_NQR_line_MHz": 0.035}}}, "ground_state": {"method": "r²SCAN", "program": "dft", "energy_above_hull_meV_per_atom": 7, "magnetic_order": "antiferromagnetic"}, "notes_on_the_results": {"notes": ["Among the atoms of Mn, Vzz lies along 2 different directions.", "By Löwdin's projections, Mn's d orbitals hold 5.38 electrons, and dxy + dx²−y² − (dxz + dyz)/2 − dz² is −0.02, with z along the axis of Vzz. These counts move charge from anions to cations, so they compare only between sites with like neighbours, and to about 0.03 electron. A positive imbalance makes Vzz more positive, but uneven p orbitals, which aren't counted, often outweigh it.", "The remaining notes are on the crystal's structure and ground state.", "Without a U, the gap in r²SCAN of a compound with moments on an open d shell can be several times too narrow."]}, "run_times": {"this_property": ["r²SCAN single point with electric field gradients (56 atoms, 54 k-points, spin-polarised): 72 s on 16 vCPUs (Intel Xeon).", "r²SCAN single point (56 atoms, 54 k-points, spin-polarised): 50 s on 16 vCPUs (AMD EPYC).", "Together these used 33 vCPU-minutes."]}}